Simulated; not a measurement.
{"formula": "AgCuPdF6", "space_group": "P4_2nm", "property": "lattice thermal conductivity", "of": {"temperature_K": 600}, "method": {"name": "the phonons' Boltzmann equation with three-phonon, four-phonon and isotope scattering but none by electrons or spins, and wave-like tunnelling between branches, on forces from r²SCAN", "program": "The DFT code, phono3py 4.13 and FourPhonon 1.3, with our own scripts for the force constants", "known_error": "In our tests near 300 K, some in PBEsol, crystals that were too anharmonic for this method or had imaginary modes came out at 0.3 to 4 times the measured value."}, "notes": ["Ag and Cu are ordered here on sites with like surroundings, over which a real sample may mix them at random. The conductivity is the ordered model's. Scattering by disorder is left out, so the disordered alloy's may be several times lower, above all where it mixes unlike masses.", "An element's sites are numbered in the order in which the structure lists them.", "The supercells' electrons are smeared by 0.2 eV, which weakens any anomaly that comes from the Fermi surface.", "Wavevectors q are in the reciprocal axes of the conventional cell.", "The remaining notes are on the crystal's structure and ground state.", "r²SCAN can choose the wrong magnetic order, or give one to a crystal that really has none."], "caution": "Some of these results are doubtful; see the notes after them.", "structure": {"cell": {"a": 4.909, "c": 9.863}, "sites": [["Ag", "2a", 0, 0, 0], ["Cu", "2a", 0, 0, 0.3336], ["Pd", "2a", 0, 0, 0.6708], ["F", "4c", 0.1806, 0.1806, 0.4893], ["F", "4c", 0.1995, 0.1995, 0.1921], ["F", "4c", 0.2238, 0.2238, 0.8221]], "relaxed_in": "r²SCAN", "starting_structure": "a calculated one from the Alexandria database"}, "values": {"conductivity_W_per_m_K": null}, "ground_state": {"method": "r²SCAN", "program": "dft", "energy_above_hull_meV_per_atom": 48, "magnetic_order": "ferrimagnetic"}, "notes_on_the_results": {"notes": ["The conductivity isn't settled, since in displacements as large as thermal motion's at 600 K the cubic forces are 36.4% of the harmonic ones, and we trust force constants of the lattice at rest only up to 30%. The fitted force constants give no imaginary phonon.", "Its phonons' widths are on average 19.8% of their frequencies, counting none as over 100%, where we trust this perturbation theory only up to 8%. The solution itself came to 1.26 W/(m K), as a mean over directions. That and the figures below may be far off, and count as no values. In our tests, crystals that were too anharmonic mostly came out at 0.4 to 0.9 times their measured conductivities, but CuI at 4 times. The force constants were fitted to the forces in 78 randomly displaced supercells, without the long-range forces of Born charges, which need a gap.", "By direction, the solution came to 1.30 W/(m K) in the plane of a and b, and 1.18 along c.", "The forces are those of the ferrimagnetic state that was calculated, at 0 K. Heat that the spins carry is left out, and so is their scattering of phonons. That scattering would lower the lattice's part, above all where the spins are disordered. In r²SCAN the crystal has no gap, or one of under 0.1 eV. Heat that electrons carry, which is most of a good metal's, is left out, and so is their scattering of phonons. In our test, InAs, InSb and black phosphorus, whose calculated gaps are under 0.1 eV, came within 13% of their measured conductivities. Cu, TiC and θ-TaN came within 15% of the lattice's part in published calculations that have that scattering, but W was 4 times as high. Al was about 2 to 3.5 times as high as published even without it. TiN, HfN, TaC and NbC, which were checked for their high values, were 4 to 9 times as high as published lattice parts.", "The heat capacity is 3.05 MJ/(m³ K). In displacements as large as classical thermal motion's, the cubic forces are 36% of the harmonic ones. The strongest bonds set that figure, which says little of a loosely held atom. Over all the modes, most of which carry little heat, the phonons' widths are on average 19.8% of their frequencies. Four-phonon collisions make 18% of the scattering of those that carry the heat.", "Half of the heat is carried by phonons below 52 cm⁻¹, and nine tenths below 162, in a spectrum that reaches 450. Half is carried by free paths of over 2.1 nm, in modes that hold 2.0% of the heat capacity. Half is carried by phonons that are faster than 1.8 km/s, and half by those that live longer than 1.1 ps. These medians follow whichever modes still carry the heat, so more scattering can raise them.", "By frequency, in steps of 25 cm⁻¹ from zero, the shares of the heat are 12, 36, 21, 11, 6, 4, 2, 2, 1 and 1%, with 5% above 250. By branch, counted from the lowest at each wavevector, the first 6 carry 23, 18, 16, 6, 4 and 5%, and the other 48 together 29%.", "These are the 8 modes with the largest shares of the heat on this mesh of 405 wavevectors, each with its number of equivalent wavevectors, its frequency, speed and lifetime, and their joint share: branch 1 at q = (1/9, 0, 1/5), ×8, 20 cm⁻¹, 1.9 km/s, 10 ps, 3.8%; branch 3 at q = (1/9, 0, 0), ×4, 33 cm⁻¹, 4.2 km/s, 3.3 ps, 3.7%; branch 3 at q = (0, 0, 1/5), ×2, 36 cm⁻¹, 5.2 km/s, 4.4 ps, 3.3%; branch 2 at q = (1/9, 0, 0), ×4, 26 cm⁻¹, 3.3 km/s, 3.4 ps, 2.4%; branch 2 at q = (1/9, 0, 1/5), ×8, 27 cm⁻¹, 2.9 km/s, 2.7 ps, 2.4%; branch 2 at q = (2/9, 1/9, 0), ×8, 36 cm⁻¹, 3.6 km/s, 2.2 ps, 2.3%; branch 2 at q = (1/9, 1/9, 1/5), ×8, 30 cm⁻¹, 2.6 km/s, 3.5 ps, 2.2%; branch 1 at q = (1/9, 1/9, 0), ×4, 16 cm⁻¹, 1.5 km/s, 16 ps, 2.1%. The modes nearest Γ also stand for the longer waves that the mesh misses, so their shares, and those of the lowest frequencies, depend on the mesh. The four-phonon rates are sampled at random, so the lifetime and share of a mode that is scattered mostly that way can be far off.", "It would be 9% higher without four-phonon scattering, the same with one isotope of each element, and the same by relaxation times, which treat every collision as resisting the flow. Tunnelling between modes gives 59% of it, or 0.74 W/(m K), which is left out of the shares of the heat above. Our own correction for the longest sound waves, which phono3py's mesh samples poorly, gives 4% of the conductivity. In grains of 100 nm, whose walls scatter every phonon, it is 1.23 W/(m K), or 98% as much. That includes 0.74 W/(m K) of tunnelling, which was calculated again with the walls' scattering added to the modes' widths. Of the heat in those grains, tunnelling aside, half is carried below 54 cm⁻¹ and nine tenths below 167, and the lowest three branches carry 54%. With tunnelling, the conductivity within such a grain is 1.27 W/(m K) along a, 1.27 along b and 1.15 along c. Tunnelling isn't calculated again for the mean values without four-phonon scattering and with one isotope of each element, but is held at 0.74 W/(m K).", "By the fitted force constants, the lowest optical mode at Γ is 44 cm⁻¹, moving the atoms mostly perpendicular to c, with 100% of its kinetic energy on F (39% on F3 and 33% on F2); and the lowest mode of the waves that double the cell, at Z, is 23 cm⁻¹, moving the atoms mostly perpendicular to c, with 34% of its kinetic energy on Ag, 28% on F (12% on F2), 24% on Pd and 13% on Cu. Under 40 cm⁻¹ the fit can be off by tens of cm⁻¹, and can hide a weak instability. A mode can be low because its atoms are heavy, so these shares needn't show which atom is held most loosely.", "At 600 K its phonons are strongly damped. Heat then also shifts their frequencies, which is left out, and can change the value by a third or more.", "A separate calculation of its harmonic spectrum, by frozen waves, found no imaginary mode at its own wavevectors.", "The remaining notes are on the crystal's structure and ground state.", "Without a U, the gap in r²SCAN of a compound with moments on an open d shell can be several times too narrow."]}, "run_times": {"this_property": ["Drawing of randomly displaced supercells: 2 s on 4 vCPUs (AMD EPYC).", "r²SCAN single point, 82 runs (spin-polarised): from 60 s (54 atoms, 30 k-points) to 6.9 min (90 atoms, 4×4×4 k-mesh) on 16 vCPUs, summing to 3.3 h.", "phono3py and FourPhonon, phonon Boltzmann transport with three-phonon scattering and randomly sampled four-phonon processes, after a fit of force constants to given forces (18 atoms, 405 three-phonon q-points): 2.5 min on 16 vCPUs (AMD EPYC).", "Together these used 53 vCPU-hours."]}}